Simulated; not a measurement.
{"formula": "Ga2CrVO6", "space_group": "R3", "property": "effective masses", "method": {"name": "r²SCAN+U without spin–orbit coupling or phonons, as the bare bands' conductivity masses, averaged over each edge's carriers at 300 K", "program": "The DFT code and BoltzTraP2 26.3.1"}, "notes": ["A carrier's mass is the harmonic mean over directions.", "The distance to the next band is the least at one k-point, among the states within 0.1 eV of the edge.", "A density-of-states mass is that of one band with both spins which would hold as many carriers.", "The moments are held in their order, which a real crystal may have lost at 300 K. Another order, even of nearly the same energy, can halve or double a heavy mass.", "These masses can depend strongly on the U, and with the same U two codes differed by a quarter in one of our tests. Real carriers in such a crystal may hop as small polarons, which are left out.", "Coordinates of k are in the reciprocal axes of the conventional cell.", "The remaining notes are on the crystal's structure and ground state.", "In our tests on oxides, the gap in r²SCAN with a U missed measured ones by 0.5 eV on average, and was about as often too wide as too narrow.", "r²SCAN+U can choose the wrong magnetic order, or give one to a crystal that really has none."], "caution": "Some of these results are doubtful; see the notes after them.", "structure": {"cell": {"a": 5.021, "c": 13.543}, "sites": [["Ga", "3a", 0, 0, 0], ["Ga", "3a", 0, 0, 0.4977], ["Cr", "3a", 0, 0, 0.7038], ["V", "3a", 0, 0, 0.2074], ["O", "9b", 0.0012, 0.3055, 0.1064], ["O", "9b", 0.0053, 0.7001, 0.6073]], "relaxed_in": "r²SCAN+U (U = 1 eV on Cr and 1 eV on V)", "starting_structure": "a calculated one from the Alexandria database"}, "values": {"electron_mass_mₑ": 7.2, "electron_masses_by_direction_mₑ": {"in the ab plane": 8.0, "along c": 5.9}, "electron_density_of_states_mass_mₑ": 8.3, "effective_density_of_conduction_states_at_300_K_per_cm3": 6.1e+20, "conduction_bottom_at": "zone-boundary point k = (0.5, 0, 0.5)", "distance_to_the_next_conduction_band_of_its_spin_eV": 1.13, "distance_to_the_conduction_bottom_of_the_other_spin_eV": 1.08, "hole_mass_mₑ": 6.9, "hole_masses_by_direction_mₑ": {"in the ab plane": 7.8, "along c": 5.7}, "hole_density_of_states_mass_mₑ": 12, "effective_density_of_valence_states_at_300_K_per_cm3": 9.9e+20, "valence_top_at": "near k = (0, 0, 1.09)", "distance_to_the_next_valence_band_of_its_spin_eV": 0.0, "distance_to_the_valence_top_of_the_other_spin_eV": 2.15}, "ground_state": {"method": "r²SCAN+U", "program": "dft", "energy_above_hull_meV_per_atom": 33, "magnetic_order": "ferromagnetic"}, "notes_on_the_results": {"notes": ["HSE06 puts the valence top near k = (0.25, 0, 1), so the holes' masses may differ from these.", "The gap of these bands, 1.54 eV, is well under HSE06's, 3.11, but HSE06 can overstate the gaps of such compounds, so either may be the nearer."], "on_the_method": {"known_error": "We have no test on magnets or on bands as narrow as its electrons' and holes', whose masses depend strongly on the functional and the U, and whose real carriers often hop as small polarons."}}, "run_times": {"this_property": ["r²SCAN+U single point with band energies, 6 runs (10 atoms, 8×8×8 k-mesh, spin-polarised): from 14 s (bands at 1 k-point) to 33 s (bands at 320 k-points) on 16 vCPUs (AMD EPYC), summing to 2.3 min.", "BoltzTraP2, band interpolation and Boltzmann transport (10 atoms, 3 bands, 396 irreducible k-points): 7 s on 4 vCPUs (AMD EPYC).", "Together these used 37 vCPU-minutes."]}}